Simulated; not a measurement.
{"formula": "La3RhGe2", "space_group": "Pnma", "property": "band gap", "method": {"name": "HSE06, without phonons or spin–orbit coupling", "program": "dft", "known_error": "In our tests HSE06 closed several narrow gaps, of up to 0.3 eV, and an optical one of 0.75 eV. A zero can also be false where the real crystal has a lower symmetry."}, "values": {"band_gap_eV": 0.0}, "structure": {"cell": {"a": 12.356, "b": 4.461, "c": 11.616}, "sites": [["La", "4c", 0.0549, 0.25, 0.1268], ["La", "4c", 0.2275, 0.25, 0.8003], ["La", "4c", 0.3806, 0.25, 0.0511], ["Rh", "4c", 0.1268, 0.25, 0.3615], ["Ge", "4c", 0.3031, 0.25, 0.4962], ["Ge", "4c", 0.4859, 0.25, 0.8107]], "relaxed_in": "r²SCAN", "starting_structure": "a calculated one from the Alexandria database"}, "ground_state": {"method": "r²SCAN", "program": "dft", "energy_above_hull_meV_per_atom": 0, "band_gap_eV": 0.0, "magnetic_order": "none"}, "notes_on_the_results": {"notes": ["The valence and conduction bands overlap, by at least 0.18 eV."]}, "run_times": {"this_property": ["HSE06 single point with band energies (24 atoms, 24 k-points, bands at 10 k-points): 98 s on 32 vCPUs (Intel Xeon)."]}}